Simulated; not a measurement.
{"title": "A matched pair for the selective deposition of Ru: RuCp₂, with BuPO₃H₂ as the inhibitor, on Cu(111) and on SiOCH", "precursor": "RuCp₂ [bis(cyclopentadienyl)ruthenium]", "inhibitor": "BuPO₃H₂ [butylphosphonic acid]", "co-reactant": "H₂ [hydrogen]", "series": ["Selective deposition: each precursor, after BuPO₃H₂ [butylphosphonic acid], on two surfaces. The first is bare Cu(111), and the second is methylated amorphous SiO₂ (a model of SiOCH), with 2.8 Si–CH₃ and 1.4 OH per nm²", "Selective deposition: RuCp₂ [bis(cyclopentadienyl)ruthenium], after each inhibitor, on two surfaces. The first is bare Cu(111), and the second is methylated amorphous SiO₂ (a model of SiOCH), with 2.8 Si–CH₃ and 1.4 OH per nm²"], "method": "Plane-wave PAW DFT, on periodic slabs. Learned potentials quenched any glass and proposed the poses and paths, and r²SCAN+rVV10 refined the lowest, so it gives the structures, bond lengths and charges. The other functionals' energies are single points on those structures, with hybrids only where the slab has a gap. A lower pose or path may exist, and only a few sorts of first reaction were searched. On a layer those were up to three sorts at what is left of the surface, and one attack on the inhibitor.", "known_errors": "Such calculations failed our test of whether they predict a measured selectivity. A kinetic rule, which we fixed beforehand, turned their energies into a call of growth on one surface, on the other, or with no selectivity. It was right for 22 of 50 published cases (44%), where always saying “no selectivity” is right for 25. Of the 25 selective cases it got 6 and had 3 backwards, and it called 9 of the other 25 selective. Where all the functionals agreed it was right for 19 of 38. On 24 further cases it got 11, as does that same guess. This tests the slabs, the energies and that rule together, and says nothing of any one energy's accuracy. The simpler comparisons of rates that are given here weren't tested themselves, and neither they nor the methods' agreement should be read as a forecast of whether or where a film grows. Each surface is one small, ideal patch, which is taken to stay as it is. A rate is that of the most reactive site that was found, however scarce, so a face with few such sites can seem as reactive as one with many. Steps, grain boundaries, dirt, later reactions, the precursor's decomposition in the gas and the growth of nuclei are left out, so a ratio of first steps' rates isn't a film's selectivity. This method's transition states missed our check against measurements: r²SCAN+rVV10 put 18 of 19, mostly of small molecules on silicon and metals, lower against the gas than experiments do, and was off by 0.38 eV on average (76% of their mean size, or 3.7 decades in a rate at 250 °C), and rev-vdW-DF2 by 0.30 eV (59%). A second check judged r²SCAN+rVV10's mean errors by pass marks that we fixed beforehand. Its measurements are mostly of small molecules, and its desorptions mostly of weakly bound ones, near 200 K. The 55 free-energy barriers to desorption from metals were 22% off, mostly too high, which passes, but is no better than guessing one value for all (rev-vdW-DF2 was 30% off, mostly too low, and misses). Without Au and Ag r²SCAN+rVV10's error is 32%, which would miss. The 31 on bare oxides and graphite were 18% off, which passes (rev-vdW-DF2 was 29% off, and misses). The 20 prefactors of desorption were 1.5 decades off, mostly too high, which only just passes, but is no better than guessing one value for all. The 16 free-energy barriers to a first reaction on metals were 26% off, mostly too low, which misses (rev-vdW-DF2 was 26% off, mostly too low, and misses). The 14 free-energy barriers to a layer's decomposition on metals were 51% off, mostly too high, which misses, and is no better than guessing one value for all (rev-vdW-DF2 was 50% off, and misses). The worst was four times too high, in a perfect layer that left its fragments no free site, and 3 more layers gave no value. The 10 chances that a precursor reacts at a collision were 4.2 decades off, too high in 8, which misses, and is no better than guessing one value for all (rev-vdW-DF2 was 4.0 decades off, too high in 8, and misses). About half of those references are our estimates from the dose that saturates a face, whereas the calculation is for its best site. The 12 chances that H₂ or CH₄ reacts at a collision with a metal were 1.6 decades off, too high in 12, which passes (rev-vdW-DF2 was 1.0 decades off, too high in 10, and passes). The 43 full layers' densities were 27% off, which misses. On metals the outcome was right for 42 of 43 molecules that react on heating, and 18 of 27 that leave whole, which misses. Another 5 of its slowest cases hadn't ended. No rate was checked for a precursor of Mo, Ru or Hf, on a native oxide, or for any precursor on a layer. The SiOCH slab may not be in its lowest form. ", "definitions": "Energies are electronic ones, in eV, with no zero-point term. A binding energy, a top and a reaction energy count from the surface and the molecule apart, and are negative where they lie lower. A reaction's top is its highest saddle, or what stands in for one, and its products may lie higher still. Its barrier is that top above the whole molecule's bound state, as it's given. No barrier was searched between that state and the gas or a path's start, so the desorption barrier is taken as the binding's size. A reaction's values are those of the site where its path was followed, and its product may lie lower at another. A table of the fastest reaction's rates takes each method's own fastest at each temperature. But on a layer each reaction's way in from the gas was followed too, and gives the top where it's the harder step. A layer's loss counts from the intact layer, with any co-reactant apart. It's that of one of the better-held molecules, so a weaker one may go sooner, and the last ones later. A method that has no value for it is given r²SCAN+rVV10's in the fates. Those and the uptakes are a freshly dosed layer's, before any co-reactant. A star marks what is bound to the surface, and ·H a molecule or ligand that has taken up a hydrogen.", "rates": {"about": "Rates are by transition-state theory, from each named method's energies on r²SCAN+rVV10's structures, with a value for each temperature. The spread is the range of the methods' logarithms. rev-vdW-DF2 and optB88-vdW are close kin, so their agreement shows little. Gases are ideal, with their translation, rigid rotation, symmetry number and spin. Calculated vibrations are r²SCAN+rVV10's harmonic ones, of the whole molecule and of the surface's light atoms that it engages. A small imaginary one counts as real, and any under 50 cm⁻¹ is raised to that. Estimated vibrations come from a rule of ours, which turns a gas's rigid motions into soft vibrations and is fitted to calculated ones, so their prefactors are only typical ones. On 919 calculated states, most of them outside that fit, it misses the free energy's thermal part by 12% on average (about 13-fold in a rate at 280 °C), and by far more with bulky ligands, so it's shifted to match a like calculated state where there is one. For a bulky precursor that is bonded or reacting on an insulator's layer, that shift instead comes from fits of ours to how tightly its structure is held, made on about 4,000 calculated states. With each face left out in turn, they miss those states' thermal part by 5% on average (about threefold in a rate at 250 °C). They're less sure in the most crowded states, and at a top that is no saddle. On a conductor's layer the same fits are used, and are less sure, since they were made on insulators. They're corrected there by half of their mean miss on the clean face, for that precursor or else for others. Every site is taken to cover 0.2 nm², to match the calculated one, to ignore its neighbours and to trap each molecule that strikes it while it's empty. Desorption follows from that by detailed balance. “At once” marks a constant over kT/h, about 10¹³ s⁻¹, where this theory fails and no spread is given. A reaction's rate is how fast an unreacted site is converted for good, if that were its only reaction. A product can fall back until its by-product leaves, or until a further step uses it up, which is assumed to take a second. Only the time that a site spends unreacted is counted, so a rate can exceed that step's. A layer's group that leaves as a molecule counts as lost only once it's in the gas. An H atom that splits off an arriving molecule on a metal is assumed not to return. The rate includes the wait for a molecule, so it can't exceed the collisions, and methods that all reach that limit may still differ on the barrier. Tunnelling, other conformers and a weakly bound molecule's free gliding are left out, so the spread isn't the whole error. These are single steps on an ideal face, and not rates of growth.", "celsius": [150, 250, 350], "pressures_Pa": {"precursor": 10, "inhibitor": 100, "co-reactant": 100}}, "surfaces": {"Cu(111)": {"is": "bare Cu(111)", "work_function_eV": {"r²SCAN+rVV10": 4.93}}, "SiOCH": {"is": "methylated amorphous SiO₂ (a model of SiOCH), with 2.8 Si–CH₃ and 1.4 OH per nm²", "note": "This is one patch of 1.5 nm² of one glass, whose sites differ from each other and from other patches'. It has strained small rings, and hollows about 5 Å deep. Its methyls are all on top, where a real low-k film also has them inside, and often pores.", "slab's_band_edges_from_the_vacuum_eV": {"r²SCAN+rVV10": {"highest_filled": -7.73, "lowest_empty": -1.43}, "HSE06-D3(BJ)": {"highest_filled": -8.57, "lowest_empty": -1.24}}}}, "precursor_on_the_clean_surfaces": {"Cu(111)": {"cell": "0.88 nm², 64 atoms before the gas, 4×4 k-points and 510 eV", "whole_molecule": {"shortest_distances_Å": {"its C to the face's Cu": 2.85}, "bader_charge_of_the_bound_molecule_e": 0.02, "binding_energy_eV": {"r²SCAN+rVV10": -0.81, "rev-vdW-DF2": -0.57, "optB88-vdW": -0.68, "spread": "0.24 eV (30%)"}, "vibrations": "calculated", "desorption": {"log10_prefactor_per_second_at_250_C": 15.9, "log10_rate_constant_per_second": {"r²SCAN+rVV10": [7.4, 9.0, 10.1], "rev-vdW-DF2": [10.3, 11.4, 12.1], "optB88-vdW": [8.9, 10.2, 11.1], "spread": [2.9, 2.4, 2.0]}}}, "fastest_reaction_by_r²SCAN+rVV10_at_250_C": {"equation": "RuCp₂ → C₁₀H₉Ru* + H*, by C–H scission", "doubts": ["Some of these results are doubtful; see the notes after them."], "sort": "scission of one of its C–H bonds", "lengths_at_its_top_Å": {"C–H, parting": 1.71}, "bader_charge_of_the_gas's_atoms_at_its_end_e": -0.64, "reaction_energy_eV": {"r²SCAN+rVV10": -0.73, "rev-vdW-DF2": -0.23, "optB88-vdW": -0.27, "spread": "0.50 eV (68%)"}, "vibrations": "calculated", "log10_prefactor_per_second_at_250_C": 12.3, "notes_on_the_results": {"doubts": ["By r²SCAN+rVV10 at 250 °C its H could return within a second, so its rate holds only if that H is carried off.", "Its reaction energy is that of a lower form of the product, to which no way was calculated."]}}, "other_reactions": [{"equation": "RuCp₂ → Ru(C₅H₅)* + C₅H₅*", "doubts": ["Some of these results are doubtful; see the notes after them."], "r²SCAN+rVV10": {"reaction_energy_eV": -0.65}, "notes_on_the_results": {"doubts": ["Its saddle is very loose, or another motion's."]}}]}}, "inhibitor_on_the_clean_surfaces": {"Cu(111)": {"whole_molecule": {"shortest_distances_Å": {"its O to the face's Cu": 2.03}, "bader_charge_of_the_bound_molecule_e": -0.06, "binding_energy_eV": {"r²SCAN+rVV10": -1.35, "rev-vdW-DF2": -1.03, "optB88-vdW": -1.18, "spread": "0.32 eV (24%)"}, "vibrations": "calculated", "desorption": {"log10_prefactor_per_second_at_250_C": 18.6, "log10_rate_constant_per_second": {"r²SCAN+rVV10": [3.2, 6.1, 8.1], "rev-vdW-DF2": [7.0, 9.2, 10.7], "optB88-vdW": [5.2, 7.8, 9.5], "spread": [3.8, 3.1, 2.6]}}}, "fastest_reaction_by_r²SCAN+rVV10_at_250_C": {"equation": "BuPO₃H₂ → O₂P(OH)Bu* + H*, by O–H scission", "doubts": ["Some of these results are doubtful; see the notes after them."], "sort": "scission of its O–H bond", "lengths_at_its_top_Å": {"O–H, parting": 1.41}, "bader_charge_of_the_gas's_atoms_at_its_end_e": -0.98, "vibrations": "calculated", "log10_prefactor_per_second_at_250_C": 13.1, "notes_on_the_results": {"doubts": ["By r²SCAN+rVV10 at 250 °C its H could return within a second, so its rate holds only if that H is carried off.", "Its reaction energy is that of a lower form of the product, to which no way was calculated."]}}, "other_reactions": [{"equation": "BuPO₃H₂ → C₄H₁₀O₃P* + H*, by C–H scission", "doubts": ["Some of these results are doubtful; see the notes after them."], "notes_on_the_results": {"doubts": ["Its reaction energy is that of a lower form of the product, to which no way was calculated."]}}]}, "SiOCH": {"whole_molecule": {"shortest_distances_Å": {"its O to the face's H": 1.67, "its H to the face's O": 1.85}, "bader_charge_of_the_bound_molecule_e": 0.0, "binding_energy_eV": {"r²SCAN+rVV10": -1.29, "rev-vdW-DF2": -1.19, "optB88-vdW": -1.42, "HSE06-D3(BJ)": -1.35, "ωB97M-V": -1.29, "spread": "0.23 eV (18%)"}, "vibrations": "calculated", "desorption": {"log10_prefactor_per_second_at_250_C": 19.5, "log10_rate_constant_per_second": {"r²SCAN+rVV10": [5.1, 7.9, 9.7], "rev-vdW-DF2": [6.4, 8.9, 10.6], "optB88-vdW": [3.6, 6.6, 8.7], "HSE06-D3(BJ)": [4.4, 7.3, 9.3], "ωB97M-V": [5.1, 7.9, 9.7], "spread": [2.8, 2.3, 1.9]}}}, "fastest_reaction_by_r²SCAN+rVV10_at_250_C": {"equation": "OH* + BuPO₃H₂ → O₂P(OH)Bu* + H₂O", "sort": "condensation of its O–H with the face's O–H group", "lengths_at_its_top_Å": {"O–H, parting": 1.62, "Si–O, parting": 2.16, "H–O, forming": 1.0, "Si–O, forming": 1.68}, "reaction_energy_with_the_by_product_in_the_gas_eV": {"r²SCAN+rVV10": -0.32, "rev-vdW-DF2": -0.29, "optB88-vdW": -0.45, "HSE06-D3(BJ)": -0.42, "ωB97M-V": -0.37, "spread": "0.16 eV (50%)"}, "the_same_with_the_product_settled_to_a_lower_form_which_the_rates_do_not_use_eV": {"r²SCAN+rVV10": -0.58, "rev-vdW-DF2": -0.48, "optB88-vdW": -0.74, "HSE06-D3(BJ)": -0.67, "ωB97M-V": -0.69, "spread": "0.26 eV (45%)"}, "desorption_barrier_of_the_by_product_eV": {"r²SCAN+rVV10": 0.53, "rev-vdW-DF2": 0.46, "optB88-vdW": 0.53, "HSE06-D3(BJ)": 0.48, "ωB97M-V": 0.5, "spread": "0.07 eV (13%)"}, "vibrations": "calculated", "log10_prefactor_per_second_at_250_C": 11.7}, "other_reactions": [{"equation": "BuPO₃H₂ → O₂P(OH)Bu* + H*, by O–H scission, opening one of the face's Si–O bonds", "notes_on_the_results": {"doubts": ["At 250 °C its product mostly falls back.", "A path with a saddle 0.29 eV lower was passed over, for its poorer product or its other stages."]}}]}}, "inhibitor_layers": {"Cu(111)": {"form": "a layer of PC₄H₁₀O₃ from BuPO₃H₂, held by O–Cu bonds (BuPO₃H₂ → PC₄H₁₀O₃* + ½ H₂)", "molecules_in_the_cell": 8, "molecules_per_nm2": 5.4, "height_Å": 8.6, "bonds_to_the_face": {"O–Cu": {"for_each_molecule": 2.2, "mean_Å": 2.08}}, "share_of_the_face_hidden_from_above": 1.0, "widest_opening_from_above_Å": 0.0, "widest_opening_with_one_missing_Å": 1.6, "energy_of_adding_the_first_eV": {"r²SCAN+rVV10": -1.5, "rev-vdW-DF2": -1.01, "optB88-vdW": -1.19, "spread": "0.49 eV (33%)"}, "loss_by_heat": {"equation": "C₄H₁₀O₃P* → C₄H₁₀O₂P* + O*", "doubts": ["An acid's layer on a metal may also decompose by C–H scission, which wasn't searched, and so may go far sooner than this.", "Some of these results are doubtful; see the notes after them."], "reaction_energy_eV": {"r²SCAN+rVV10": 2.04, "rev-vdW-DF2": 2.04, "optB88-vdW": 2.11, "spread": "0.07 eV (3%)"}, "vibrations": "calculated and estimated", "log10_rate_of_crossing_its_top_per_molecule_per_second": {"r²SCAN+rVV10": [-14.3, -9.1, -5.5], "rev-vdW-DF2": [-13.3, -8.2, -4.8], "optB88-vdW": [-14.3, -9.1, -5.5], "spread": [1.0, 0.9, 0.7]}, "notes_on_the_results": {"doubts": ["By r²SCAN+rVV10 at 250 °C its product mostly falls back, so its rate of crossing is an upper limit on its decomposing by this path.", "In C₄H₁₀O₃P* → C₄H₁₀O₂P* + O* nothing was followed to the gas. Its products lie where the path ended, which may be far above their lowest places. So the molecule may decompose nearly as fast as it crosses that top.", "At the top of C₄H₁₀O₃P* → C₄H₉* + HO₃P* one of the face's Cu atoms is pulled 2.8 Å out of it. The top's energy includes that, so it isn't the reaction's on a flat face."]}}, "loss_by_H₂": {"equation": "C₄H₁₀O₃P* + H₂ → BuPO₃H₂ + H*", "doubts": ["Some of these results are doubtful; see the notes after them."], "reaction_energy_with_the_by_product_in_the_gas_eV": {"r²SCAN+rVV10": 1.64, "rev-vdW-DF2": 1.25, "optB88-vdW": 1.69, "spread": "0.44 eV (27%)"}, "vibrations": "calculated", "log10_rate_per_molecule_per_second": {"r²SCAN+rVV10": [-8.5, -5.8, -4.2], "rev-vdW-DF2": [-8.8, -6.4, -4.7], "optB88-vdW": [-9.3, -6.5, -4.8], "spread": [0.8, 0.7, 0.6]}, "notes_on_the_results": {"doubts": ["Its saddle is very loose, or another motion's.", "This is of H₂'s binding. The face has rearranged under the bound molecule, in that 3 of its Cu–O bonds parted. The binding includes that, and no barrier to it was searched for.", "The layer is crowded, in that its weakest molecule gains 0.6 eV less than a lone one in r²SCAN+rVV10. Any one molecule's loss can relieve that, so a fast loss may only thin the layer."]}}}, "SiOCH": {"form": "a layer of PC₄H₁₀O₃ from BuPO₃H₂, held by O–Si bonds, in place of some of the face's OH (BuPO₃H₂ + OH* → PC₄H₁₀O₃* + H₂O)", "doubts": ["Some of these results are doubtful; see the notes after them."], "molecules_in_the_cell": 1, "molecules_per_nm2": 0.7, "height_Å": 2.3, "bonds_to_the_face": {"O–Si": {"for_each_molecule": 1.0, "mean_Å": 1.64}}, "share_of_the_face_hidden_from_above": 0.27, "widest_opening_from_above_Å": 8.3, "face's_protons_left_in_the_cell": {"O–H": 1}, "energy_of_adding_the_first_eV": {"r²SCAN+rVV10": -0.58, "rev-vdW-DF2": -0.48, "optB88-vdW": -0.73, "HSE06-D3(BJ)": -0.67, "ωB97M-V": -0.69, "spread": "0.25 eV (43%)"}, "loss_by_H₂": {"equation": "C₄H₁₀O₃P* + H₂ → BuPO₃H₂ + H*", "reaction_energy_with_the_by_product_in_the_gas_eV": {"r²SCAN+rVV10": 1.68, "rev-vdW-DF2": 1.48, "optB88-vdW": 1.78, "HSE06-D3(BJ)": 1.64, "ωB97M-V": 1.73, "spread": "0.30 eV (18%)"}, "vibrations": "calculated", "log10_rate_per_molecule_per_second": {"r²SCAN+rVV10": [-16.1, -12.4, -9.9], "rev-vdW-DF2": [-15.3, -9.4], "optB88-vdW": [-17.2, -13.3, -10.7], "HSE06-D3(BJ)": [-16.0, -12.4, -9.9], "ωB97M-V": [-18.9, -14.7, -11.9]}}, "notes_on_the_results": {"doubts": ["The layer that we call full hides 27% of the face, not counting the face's own groups, and has an opening 8.3 Å wide. Molecules in another form might fill that."]}}}, "precursor_on_a_full_layer": {"Cu(111)": {"not_searched": ["The clean face's reaction RuCp₂ → Ru(C₅H₅)* + C₅H₅* wasn't searched here."], "whole_molecule": {"shortest_distances_Å": {"its Ru to an inhibitor's H": 3.09}, "height_of_its_Ru_above_the_undisturbed_layer's_highest_heavy_atom_Å": 3.4, "bader_charge_of_the_bound_molecule_e": 0.01, "binding_energy_eV": {"r²SCAN+rVV10": -0.45, "rev-vdW-DF2": -0.39, "optB88-vdW": -0.58, "spread": "0.19 eV (42%)"}, "vibrations": "estimated", "desorption": {"log10_rate_constant_per_second": {"r²SCAN+rVV10": [12.2, "at once", "at once"], "rev-vdW-DF2": ["at once", "at once", "at once"], "optB88-vdW": [10.7, 12.5]}}}}, "SiOCH": {"whole_molecule": {"shortest_distances_Å": {"its C to an inhibitor's H": 2.2}, "height_of_its_Ru_above_the_undisturbed_layer's_highest_heavy_atom_Å": 1.0, "bader_charge_of_the_bound_molecule_e": 0.03, "binding_energy_eV": {"r²SCAN+rVV10": -0.77, "rev-vdW-DF2": -0.67, "optB88-vdW": -0.93, "HSE06-D3(BJ)": -0.85, "ωB97M-V": -0.82, "spread": "0.26 eV (34%)"}, "vibrations": "estimated", "desorption": {"log10_prefactor_per_second_at_250_C": 16.3, "log10_rate_constant_per_second": {"r²SCAN+rVV10": [8.5, 10.0, 11.0], "rev-vdW-DF2": [9.7, 11.0], "optB88-vdW": [6.6, 8.4, 9.7], "HSE06-D3(BJ)": [7.5, 9.2, 10.3], "ωB97M-V": [7.8, 9.5, 10.5]}}}, "fastest_reaction_by_r²SCAN+rVV10_at_250_C": {"equation": "[C₄H₉O₃P]H* + RuCp₂ → [C₄H₉O₃P]Ru(C₅H₅)* + CpH, where the inhibitor's group is in square brackets", "sort": "an attack at the inhibitor's own O–H, with the precursor bonding to that group's free O", "lengths_at_its_top_Å": {"O–H, parting": 1.21, "H–C, forming": 1.38, "Ru–O, forming": 2.21}, "reaction_energy_with_the_by_product_in_the_gas_eV": {"r²SCAN+rVV10": 1.77, "rev-vdW-DF2": 1.75, "optB88-vdW": 1.49, "HSE06-D3(BJ)": 1.77, "ωB97M-V": 1.78, "spread": "0.29 eV (16%)"}, "desorption_barrier_of_the_by_product_eV": {"r²SCAN+rVV10": 1.28, "rev-vdW-DF2": 1.31, "optB88-vdW": 1.31, "HSE06-D3(BJ)": 1.13, "ωB97M-V": 1.03, "spread": "0.28 eV (22%)"}, "vibrations": "estimated", "log10_prefactor_per_second_at_250_C": 12.0}, "other_reactions": [{"equation": "O–H* + RuCp₂ → O–Ru(C₅H₅)* + CpH", "r²SCAN+rVV10": {"reaction_energy_with_the_by_product_in_the_gas_eV": 2.62}}]}}, "precursor_on_a_layer_with_one_molecule_missing": {"Cu(111)": {"not_searched": ["The clean face's reaction RuCp₂ → Ru(C₅H₅)* + C₅H₅* wasn't searched here."], "whole_molecule": {"shortest_distances_Å": {"its H to an inhibitor's H": 2.24}, "height_of_its_Ru_above_the_undisturbed_layer's_highest_heavy_atom_Å": 2.7, "bader_charge_of_the_bound_molecule_e": 0.01, "binding_energy_eV": {"r²SCAN+rVV10": -0.5, "rev-vdW-DF2": -0.42, "optB88-vdW": -0.63, "spread": "0.21 eV (42%)"}, "vibrations": "estimated", "desorption": {"log10_prefactor_per_second_at_250_C": 16.3, "log10_rate_constant_per_second": {"r²SCAN+rVV10": [11.6, 12.5, "at once"], "rev-vdW-DF2": [12.6, "at once", "at once"], "optB88-vdW": [10.1, 11.3, 12.1], "spread": [2.5, null, null]}}}, "other_reactions": [{"equation": "RuCp₂ → C₁₀H₉Ru* + H*, by C–H scission", "doubts": ["Its way in between the inhibitors wasn't followed all the way from the gas, and may have a higher point.", "Some of these results are doubtful; see the notes after them."], "r²SCAN+rVV10": {"reaction_energy_eV": 2.28}, "notes_on_the_results": {"doubts": ["Its saddle wasn't followed down to the reactants and the products.", "The search met a form of the layer that lies 0.76 eV below the one that it was given, and its energies count from that.", "The search moved inhibitors by up to 3.3 Å across the face, and the energies include that. No barrier to those moves was calculated, so the layer may block more than this shows."]}}], "notes_on_the_results": {"doubts": ["The search met a form of the layer that lies 0.76 eV below the one that it was given, and its energies count from that."]}}, "SiOCH": "The cell holds one molecule, so this is the clean surface."}, "comparison": {"about": "These are calculated steps on ideal slabs, and no forecast of whether or where a film grows, even where the methods agree. A rule that we built on such steps called 22 of 50 published cases of selective deposition rightly (44%), where always saying “no selectivity” gets 25. What follows comes from the same states as the rates above. The precursor's uptake is how often an empty site gains it for at least a second. Where the bound molecule stays that long, every collision is assumed to count, less any that a calculated saddle before that state turns back. Otherwise it's the collisions times the chance of its likeliest reaction that leaves its central atom there. It has a range where a product can fall back or carry that atom off, or where the whole molecule, if it ignored its neighbours, would fill most sites but leaves within a second, as the further step that uses that state up takes a second or no time. Where r²SCAN+rVV10 has a by-product leave within that second, its calculated exit is the further step, and gives no range. By our own criterion the inhibitor stays where a lone molecule takes the layer's form within 100 s at 100 Pa, and then can't return to the gas within a second. A form that loses an H to a metal, or an acidic one to a bare metallic nitride's N or a metal's adsorbed O (whose hop to the metal is assumed), stays instead unless it's over 0.2 eV uphill in free energy, with that H adsorbed or gone as H₂ at 0.1 Pa, and always where we lack the H's energy. The layer is then taken to be complete, unless heat removes one of its molecules, or takes one over the top of a scission on a metal (other than a β hydrogen's), within a second, which may only thin it, and the precursor then has no rate. Nor has it where a form that wouldn't last crosses such a top, or loses one of two fragments other than H, sooner than it returns to the gas. Otherwise, where no form stays the surface is taken to be clean, though a few molecules may still break there, and where only another form does, whose layer wasn't calculated, the precursor has no rate. A layer is full by our own cut-off on what a further molecule gains, and a missing molecule's site is as it was before the inhibitor came. Further bonds, cross-links and reactions of a molecule's leftover ligands are left out, and only a few sorts of loss were searched. A form that has given off a by-product is assumed not to return, though on a hydroxylated oxide it might, by taking a neighbouring OH's proton.", "the_inhibitor's_fate": {"Cu(111)": {"note": "These leave out a possible way of decomposing, which wasn't searched.", "r²SCAN+rVV10": ["stays", "stays", "stays"], "rev-vdW-DF2": ["stays but may not fill its layer", "stays but may not fill its layer", "stays but may not fill its layer"], "optB88-vdW": ["stays", "stays", "stays but may not fill its layer"]}, "SiOCH": {"note": "These leave out its decomposition, which has no calculated rate.", "r²SCAN+rVV10": ["stays", "stays", "stays"], "rev-vdW-DF2": ["stays", "stays", "stays"], "optB88-vdW": ["stays", "stays", "stays"], "HSE06-D3(BJ)": ["stays", "stays", "stays"], "ωB97M-V": ["stays", "stays", "stays"]}}, "log10_of_the_precursor's_uptake_on_Cu(111)_over_that_on_SiOCH": {"without the inhibitor": {"r²SCAN+rVV10": [18.2, 14.0, 11.1], "rev-vdW-DF2": [14.1, 10.6, 8.5], "optB88-vdW": [11.2, 8.3, 6.5], "spread": [7.0, 5.7, 4.6]}}, "at_250_C": {"the inhibitor": "By r²SCAN+rVV10, on Cu(111) the inhibitor stays, and on SiOCH it stays. On Cu(111) the layer's form lasts only if the H that it loses is carried off. On Cu(111) the layer may decompose far sooner than calculated, by a scission that wasn't searched. On SiOCH the layer that we call full hides only 27% of the face, not counting any groups of the face's own. On SiOCH no rate is given for the layer's loss by heat.", "without the inhibitor": "By r²SCAN+rVV10, on Cu(111) the precursor is taken up by reacting (RuCp₂ → C₁₀H₉Ru* + H*, by C–H scission), at about 10^-1 s⁻¹. On Cu(111) that holds only if the H that it loses doesn't return, which is unlikely unless it reacts further, as the step is uphill in free energy even with that H gone as H₂. On SiOCH the precursor is taken up by reacting (O–H* + RuCp₂ → O–Ru(C₅H₅)* + CpH), at under 10^-10 s⁻¹. On SiOCH that reaction may have an easier way than the one that is given, so the rate may be too low. Its calculated uptake is at least tenfold faster on Cu(111) by all 3 methods."}}, "run_times": {"about": "Measured hours of all the calculations that this pair draws on, most of which other records share. A card is a GPU.", "programs": ["dft", "dft", "PET-MAD-S 1.6.0", "dft-python", "simple-dftd3 1.7"], "r²SCAN+rVV10": {"core_hours": 2104.04}, "rev-vdW-DF2": {"core_hours": 264.24}, "optB88-vdW": {"core_hours": 354.91}, "HSE06-D3(BJ)": {"core_hours": 9.37, "card_hours": 0.15}, "ωB97M-V": {"core_hours": 28.63, "card_hours": 0.3}, "searches, and other runs": {"core_hours": 1203.61, "card_hours": 0.26}}}